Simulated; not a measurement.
{"formula": "Cs2VO(P2O7)", "space_group": "Pnma", "property": "electric field gradients and quadrupole couplings", "method": {"name": "r²SCAN+U (U = 1 eV on V)", "program": "dft", "known_error": "In our tests on 74 crystals, none a known magnet or with a U, 83 quadrupole couplings lay typically 10% from the measured ones, but small ones can be far off, and in four salts with nearly degenerate d orbitals Fe's Mössbauer splittings were mostly 1.6 to 3 times too large."}, "notes": ["The gradients are for atoms at rest. Vzz is the tensor's principal value of largest size. A coupling is the size of eQVzz/h, for the isotope's tabulated quadrupole moment Q (Stone, IAEA, INDC(NDS)-0833, 2021). A site's number counts its element's sites in the structure's order.", "The gradients are those of the magnetic state, whose order, uneven filling of the orbitals or slight distortion can give a site a gradient or an asymmetry that the structure's symmetry forbids. Where it makes a site's atoms differ, the largest is given. An NQR line leaves out the hyperfine field of that order, which would split it.", "The remaining notes are on the crystal's structure and ground state.", "r²SCAN+U can choose the wrong magnetic order, or give one to a crystal that really has none.", "A U can give moments to a compound with one d electron that really has none, as it does the metal SrVO₃, and VO₂, whose ions really pair."], "caution": "The crystal's structure or ground state is in some doubt; see the notes after the results.", "values": {"sites": {"Cs1": {"Vzz_1e21_V_per_m2": -7.17, "asymmetry": 0.03, "isotope": "133Cs", "quadrupole_coupling_size_MHz": 0.595, "highest_NQR_line_MHz": 0.127}, "Cs2": {"Vzz_1e21_V_per_m2": 6.27, "asymmetry": 0.46, "isotope": "133Cs", "quadrupole_coupling_size_MHz": 0.52, "highest_NQR_line_MHz": 0.109}, "V": {"Vzz_1e21_V_per_m2": 8.19, "asymmetry": 0.02, "Vzz_axis": "towards a neighbouring O", "isotope": "51V", "quadrupole_coupling_size_MHz": 10.3, "highest_NQR_line_MHz": 2.21}, "P": {"Vzz_1e21_V_per_m2": 5.91, "asymmetry": 0.72}, "O1": {"Vzz_1e21_V_per_m2": 12.6, "asymmetry": 0.52, "isotope": "17O", "quadrupole_coupling_size_MHz": 7.77, "highest_NQR_line_MHz": 2.23}, "O2": {"Vzz_1e21_V_per_m2": -1.08, "asymmetry": 0.04, "isotope": "17O", "quadrupole_coupling_size_MHz": 0.667, "highest_NQR_line_MHz": 0.2}, "O3": {"Vzz_1e21_V_per_m2": 7.6, "asymmetry": 0.08, "isotope": "17O", "quadrupole_coupling_size_MHz": 4.71, "highest_NQR_line_MHz": 1.41}, "O4": {"Vzz_1e21_V_per_m2": 9.29, "asymmetry": 0.15, "isotope": "17O", "quadrupole_coupling_size_MHz": 5.75, "highest_NQR_line_MHz": 1.72}, "O5": {"Vzz_1e21_V_per_m2": 9.77, "asymmetry": 0.39, "isotope": "17O", "quadrupole_coupling_size_MHz": 6.05, "highest_NQR_line_MHz": 1.76}}}, "structure": {"cell": {"a": 13.402, "b": 7.264, "c": 9.542}, "sites": [["Cs", "4c", 0.0946, 0.25, 0.1277], ["Cs", "4c", 0.3997, 0.25, 0.914], ["V", "4c", 0.2879, 0.25, 0.4805], ["P", "8d", 0.1592, 0.0468, 0.7284], ["O", "4c", 0.1636, 0.25, 0.7996], ["O", "4c", 0.3994, 0.25, 0.5396], ["O", "8d", 0.0538, 0.5127, 0.711], ["O", "8d", 0.2154, 0.0631, 0.5882], ["O", "8d", 0.2233, 0.566, 0.8292]], "relaxed_in": "r²SCAN+U (U = 1 eV on V)", "starting_structure": "a measured one from the Crystallography Open Database"}, "ground_state": {"method": "r²SCAN+U", "program": "dft", "energy_above_hull_meV_per_atom": 0, "magnetic_order": "ferromagnetic", "kind_of_order_is_decided_in_this_method": false}, "notes_on_the_results": {"notes": ["Among the atoms of V, Vzz lies along 2 different directions.", "By Löwdin's projections, V's d orbitals hold 3.23 electrons, and dxy + dx²−y² − (dxz + dyz)/2 − dz² is +0.29, with z along the axis of Vzz. These counts move charge from anions to cations, so they compare only between sites with like neighbours, and to about 0.03 electron. A positive imbalance makes Vzz more positive, but uneven p orbitals, which aren't counted, often outweigh it.", "The remaining notes are on the crystal's structure and ground state.", "The magnetic order is undecided, since the lowest states are too close to rank with confidence.", "The electrons with a U may settle in several states, and this is the lowest that a search found in this cell."]}, "run_times": {"this_property": ["r²SCAN+U single point with electric field gradients (52 atoms, 48 k-points, spin-polarised): 99 s on 16 vCPUs (AMD EPYC).", "r²SCAN+U single point (52 atoms, 48 k-points, spin-polarised): 3.3 min on 16 vCPUs (Intel Xeon).", "Together these used 80 vCPU-minutes."]}}